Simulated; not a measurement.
{"film": "amorphous Ga–Zn oxide (Ga:Zn = 2:1)", "defect": "one added H", "method": "Plane-wave PAW DFT in VASP 6.6.1, with the potentials In_d, Ga_d_GW, Zn, O and H, at 450 eV, in a periodic amorphous cell of about 72 metal atoms, made self-consistent at the one k-point (¼, ¼, ¼). Each run begins with a rough one in PBEsol, which in a charged cell gives a BRMIX warning, as it starts from neutral atoms. Every run is a single point at a structure that r²SCAN relaxed in our DFT code, in a cell that a learned potential had quenched. A defect's structure is a minimum from a search about one site. It needn't be the lowest there, nor its charge the stable one. The cell has one defect for about 100 O, and a uniform background cancels any charge. Its O are matched to the perfect film's by the least movement, which also names any vacant site, and a distance from the defect is from the nearest of that site and its H. r²SCAN and LAK are meta-GGAs, and HSE06 is a screened hybrid. A shift is a core electron's binding energy, as XPS sees it, less its element's mean in the perfect cell. An initial-state shift has no hole, and is that of the depth of r²SCAN's 1s level, for the metals too. A shift with the hole comes from the cost in total energy of taking an electron from one atom's O 1s, In 3d, Ga 2p or Zn 2p shell and out of the cell, while the valence electrons relax, without spin, and the atoms and the other core electrons are held. That cost less the 1s level's depth is set against its mean over eight O, or two atoms of that metal, drawn at random from the perfect cell, and the difference is added to the initial-state shift. A defect's cell is aligned with the perfect one on the levels of the half of the atoms that lie furthest from the defect. The atoms described are any hydroxyl's O, the nearest metal to any H on metal and, where electrons are trapped, the nearby metal or pair of metals whose spheres gain most s electrons in r²SCAN. Beside an H, those must also match the metals that hold the electrons in our DFT code. If that leaves no O or no metal, the most changed one is added, which is that within 4 Å whose 1s level the defect moves most, up or down. In, Ga and Zn count as bonded to O within 2.65, 2.35 and 2.5 Å, and to H within 2.45, 2.2 and 2.25, and H to O within 1.3.", "film's_making": "The film is modelled by 8 cubic, periodic and stoichiometric cells of 168 atoms, with no surface and no hydrogen of their own. A learned potential cooled each from a melt, at 10 K/ps from 1,900 to 700 K, at no pressure. r²SCAN relaxed the cells to zero pressure, though a cube keeps a shear stress of about 1 GPa, and aged them: it put a vacancy (neutral, and +2) or a proton at each O, or a hydride beside each metal atom, relaxed, undid that and relaxed again, and kept any form that was over 0.04 eV lower with no O–O or metal–metal bond. A wider search can still find lower ones. A sputtered or ALD film isn't made so, and its structure may differ.", "known_errors": "An initial-state shift can have the wrong sign beside a defect: in our first 450 or so defects, r²SCAN's hole added 0.4 to 1.0 eV at a hydroxyl, and took 0.3 to 1.0 eV from a metal with trapped electrons, 0.2 ± 0.1 from a hydride's metal and 0.1 ± 0.2 from an O beside a vacancy. Beside a charged defect that was alone, with no free carriers, the shifts would be roughly 0.2 eV higher for each positive charge and lower for each negative one, which can be 100% of them, and that isn't added. The few drawn atoms leave the zero of the shifts with a hole unsure by about 0.04 eV, or 8% of a shift of 0.5 eV. In five defects' cells, a cutoff of 600 eV or four k-points moved r²SCAN's shifts by at most 0.01 eV, or 2% of their mean size. Between gases, such shifts were within about 5% of those of PySCF with all electrons, though each metal had only two or three gases. No larger cell was tried, and no second code has repeated a film.", "lab_check": "Against hydroxyls' measured O 1s shifts in eight crystalline hydroxides and oxyhydroxides, r²SCAN's were 14% (0.16 eV) off on average, mostly too small, which passes our bar of 25%. LAK's and HSE06's were 12% off. In amorphous InGaZnO₄, ZnGa₂O₄ and ZnAl₂O₄, seven separations of O 1s from a metal's line, less the same in that metal's own oxide, were 92% (0.23 eV) off in r²SCAN, which misses that bar, though the sources themselves scatter by 0.1 to 0.3 eV. The shifts of metal–metal bonds in GaSe and InSe had the right sign and were 33% too small, but are too few for a test. No shift at a vacancy or a hydride was checked.", "series": "XPS shifts: added H atoms in amorphous Ga–Zn oxide (Ga:Zn = 2:1)", "cell": {"name": "cell 3, site 103", "atoms_with_no_defect": "Ga48 Zn24 O96", "side_Å": 12.69, "film's_density_g/cm³": 5.08}, "charge": "−1", "hydrogen_is": "a hydroxyl", "atoms_within_4_Å_of_the_defect_or_described_below,_by_their_numbers_in_this_cell,_xyz_in_Å": "H 168: 0.00 0.00 0.00; O 163: 0.08 0.68 -0.69; Ga 25: 1.83 1.33 -0.67; O 103: 1.25 -0.69 1.91; O 85: -1.93 -0.73 1.34; Ga 24: -0.43 0.03 -2.55; O 149: -1.49 -1.28 -1.80; O 139: -0.13 -2.69 0.32; Ga 42: -1.86 -2.06 -0.08; O 161: 1.94 1.85 1.13; Ga 11: -2.06 1.07 1.76; O 88: -0.54 1.91 2.25; Ga 30: 0.99 0.94 2.73; O 112: 3.03 -0.13 -0.62; Ga 6: 0.59 -2.41 1.96; O 108: 1.48 0.37 -2.88; O 141: -3.03 1.72 0.33; Ga 3: 2.55 -1.28 -2.05; O 76: 1.10 -2.37 -2.41; Zn 57: 3.21 -0.11 1.60; O 135: -1.43 1.63 -2.86; Zn 51: -2.63 2.12 -1.49; O 152: 2.27 2.75 -1.71; Zn 68: -3.30 -3.99 -0.33", "about_this_form": ["Its H is bonded as at charge +1, and metals nearby trap the two further electrons. Except in Ga-rich films with no In, such forms nearly always lie over their site's form at +1 in HSE06, even with the Fermi level at the conduction edge."], "atoms": [{"line": "O 1s of atom 163", "is": "a hydroxyl's O", "neighbours_(and_how_many_O_each_metal_has)": "Ga at 1.87 Å (4 O), Ga at 2.03 Å (5 O); H at 0.971 Å", "from_the_defect_Å": 0.97, "in_the_perfect_film": "Ga at 1.84 Å (4 O), Ga at 1.88 Å (4 O), Ga at 1.98 Å (5 O)", "moved_from_there_Å": 0.17, "initial-state_shift_in_r²SCAN_eV": 0.93, "of_which_the_change_from_the_perfect_film_eV": 0.82, "shift_with_the_hole_eV": {"r²SCAN": 1.62, "LAK": 1.75, "HSE06": 1.65}}, {"line": "Ga 2p of atom 42", "is": "a metal with a share of the trapped electrons", "neighbours": "O at 1.88, 1.93 and 1.95 Å; nearest metal Zn at 2.42 Å", "from_the_defect_Å": 2.78, "in_the_perfect_film": "O at 1.82, 1.85, 1.86 and 1.88 Å; nearest metal Ga at 2.81 Å", "moved_from_there_Å": 1.46, "s_electrons_gained_in_r²SCAN": 0.14, "initial-state_shift_in_r²SCAN_eV": -0.54, "of_which_the_change_from_the_perfect_film_eV": -0.58, "shift_with_the_hole_eV": {"r²SCAN": -1.03, "LAK": -1.07, "HSE06": -1.13}}, {"line": "Zn 2p of atom 68", "is": "a metal with a share of the trapped electrons", "neighbours": "O at 2.04, 2.05 and 2.07 Å; nearest metal Ga at 2.42 Å", "from_the_defect_Å": 5.19, "in_the_perfect_film": "O at 1.91, 1.95, 1.96 and 2.09 Å; nearest metal Ga at 2.72 Å", "moved_from_there_Å": 0.3, "s_electrons_gained_in_r²SCAN": 0.07, "initial-state_shift_in_r²SCAN_eV": 0.43, "of_which_the_change_from_the_perfect_film_eV": 0.26, "shift_with_the_hole_eV": {"r²SCAN": -0.26, "LAK": -0.33, "HSE06": -0.32}}], "other_atoms_within_4_Å": {"columns": "the atom (and its neighbours), its distance from the defect in Å, its initial-state shift in r²SCAN, and the change in that from the perfect film, in eV", "rows": ["Ga 25 (4 O) 2.36 0.41 0.26", "O 103 (Ga2Zn) 2.38 -0.24 0.03", "O 85 (Ga3) 2.46 -0.02 -0.55", "Ga 24 (5 O) 2.58 0.20 0.04", "O 149 (Ga2Zn) 2.66 -0.63 -0.30", "O 139 (Ga2Zn) 2.71 -0.54 -0.48", "O 161 (Ga3Zn) 2.91 0.25 0.01", "Ga 11 (4 O) 2.92 0.03 0.19", "O 88 (Ga3) 3.00 0.15 0.21", "Ga 30 (5 O) 3.05 0.14 0.10", "O 112 (Ga3Zn) 3.09 0.64 0.11", "Ga 6 (4 O) 3.16 -0.22 -0.15", "O 108 (Ga3) 3.26 0.25 0.17", "O 141 (GaZn3) 3.50 0.39 0.08", "Ga 3 (5 O) 3.51 0.30 0.12", "O 76 (Ga2Zn) 3.56 0.07 0.02", "Zn 57 (6 O) 3.59 -0.21 0.14", "O 135 (Ga2Zn) 3.59 0.76 -0.03", "Zn 51 (3 O) 3.69 1.20 0.00", "O 152 (Ga2Zn) 3.96 0.29 0.20"]}, "initial-state_shifts_in_r²SCAN_of_the_cell's_95_O_other_than_a_hydroxyl's": {"mean_change_from_the_perfect_film_of_the_12_within_4_Å_eV": -0.04, "greatest_eV": {"here": 0.97, "at_the_same_sites_in_the_perfect_film": 1.07}, "number_over_+0.8_eV": {"here": 3, "at_the_same_sites_in_the_perfect_film": 4}}, "rough_addition_to_the_shifts_beside_the_defect_if_it_were_alone,_with_no_background_or_free_carriers,_as_a_point_charge_in_the_film's_calculated_static_permittivity_eV": -0.26, "mean_seconds_for_one_hole_on_16_vCPUs,_with_the_last_two_starting_from_r²SCAN's_orbitals": {"the start in PBEsol": 275, "r²SCAN": 335, "LAK": 370, "HSE06": 3056}, "run_times": ["r²SCAN ground state, with core levels and field gradients, in VASP, 2 runs (168 to 169 atoms): 642 to 660 s each on 16 vCPUs (AMD EPYC, Intel Xeon).", "single points with a core hole in r²SCAN, then LAK, then HSE06, in VASP, 3 runs (169 atoms): 2,977 to 4,851 s each on 16 vCPUs (AMD EPYC, Intel Xeon).", "LAK ground state, with core levels and field gradients, in VASP (169 atoms): 545 s on 16 vCPUs (Intel Xeon).", "HSE06 ground state, with core levels and field gradients, in VASP (169 atoms): 3,162 s on 16 vCPUs (Intel Xeon)."]}